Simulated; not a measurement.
{"formula": "B4C", "space_group": "R-3m", "property": "relaxed structure and ground state", "method": {"name": "vdW-DF2", "program": "VASP 6.6.1", "in_general": "The crystal is relaxed with density functional theory in VASP, a plane-wave PAW code, using vdW-DF2, a nonlocal van der Waals functional, with spin. DFT starts from a learned potential's guess (PET-MAD or PET-OMat) where that lies near the starting structure, and from the starting structure too where the guess goes far. A few collinear magnetic orders are tried wherever a moment survives, and the relaxation keeps the starting symmetry unless such an order lowers it. All this is at 0 K, for perfectly ordered crystals, without zero-point energy, spin–orbit coupling or a Hubbard U. VASP gives the energies, forces and stresses, and our own optimiser moves the atoms and the cell, with the stress corrected for the finite cutoff.", "caveats": ["This is the ideal B₁₂(CCC) structure that was first published. Real boron carbide has mostly B₁₁C icosahedra and C–B–C chains, and a model of that is calculated apart."]}, "structure": {"cell": {"a": 5.681, "c": 12.166}, "sites": [["B", "18h", 0.1081, 0.8919, 0.386], ["B", "18h", 0.1668, 0.8332, 0.1405], ["C", "3a", 0, 0, 0], ["C", "6c", 0, 0, 0.1092]], "relaxed_in": "vdW-DF2", "starting_structure": "a calculated one from the Materials Project", "before_relaxation": {"space_group": "R-3m", "cell": {"a": 5.634, "c": 12.077}, "sites": [["B", "18h", 0.108, 0.892, 0.3861], ["B", "18h", 0.1659, 0.8341, 0.1405], ["C", "3a", 0, 0, 0], ["C", "6c", 0, 0, 0.1099]]}}, "values": {"volume_Å3_per_atom": 7.56, "density_g_per_cm3": 2.43, "formation_energy_eV_per_atom": -0.063, "band_gap_eV": 1.74, "least_direct_gap_eV": 1.78, "magnetic_order": "none"}, "notes_on_the_results": {"notes": ["Relaxed B₄C: space group R-3m, 15 atoms in the primitive cell, 7.56 Å³ per atom, 2.43 g/cm³", "Neighbours: B1 has 6 B at 1.72 to 1.84 Å. B2 has 1 C at 1.68 Å and 5 B (2 at 1.76, 2 at 1.79 and 1 at 1.80 Å). C1 has 2 C at 1.33 Å (180° apart). C2 has 1 C at 1.33 Å and 3 B at 1.68 Å.", "Formation energy: −0.063 eV per atom, from α-rhombohedral B (space group R-3m) and graphite (space group P6_3/mmc).", "Magnetism: no moments survive from a start with parallel spins.", "Band gap (vdW-DF2): 1.74 eV, indirect, from a point near k = (0.33, 0, 0.29) to a point near k = (0.54, 0, 0.2). At their nearest, the two edges' k-points lie 0.27 Å⁻¹ apart. The least direct gap is 1.78 eV, at the zone-boundary point k = (0.5, 0, 0.5). Here k is in the reciprocal axes of the conventional cell."]}, "run_times": {"this_calculation": ["The learned potential PET-MAD, first guess at the structure, which DFT may not use (15 atoms): 11 s on 4 vCPUs (AMD EPYC).", "VASP, vdW-DF2 single point, 2 runs (15 atoms): 28 s (243 k-points) and 32 s (50 k-points, spin-polarised, light settings) on 32 vCPUs (AMD EPYC).", "The learned potential PET-OMat, finite-difference Hessian to precondition DFT's relaxation (15 atoms): 10 s on 4 vCPUs (AMD EPYC).", "VASP, vdW-DF2 relaxation (15 atoms, 50 k-points, 4 steps): 50 s on 32 vCPUs (AMD EPYC).", "VASP, vdW-DF2 single point with band energies (15 atoms, 80 k-points, bands at 120 k-points): 49 s on 32 vCPUs (AMD EPYC).", "Together these used 86 vCPU-minutes."]}}